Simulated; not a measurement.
{"formula": "Ag2InF6", "space_group": "P2_1/c", "property": "phonon spectrum", "method": {"name": "harmonic phonons by finite displacements in r²SCAN", "program": "Our DFT code for the forces and phonopy 4.13 for the interpolation, with our own scripts for the force constants and sums", "known_error": "In our tests of r²SCAN, 11 of 136 crystals with a measured structure had an imaginary mode, and in 7 crystals whose lowest mode was at 20i to 73i cm⁻¹, VASP's lay within 9 cm⁻¹ of it."}, "notes": ["The force constants are from frozen waves at 8 distinct wavevectors, on a superlattice that is at least 10 Å across. The softest waves were calculated again with more k-points.", "The electrons are smeared by 0.15 eV, which weakens any anomaly that comes from the Fermi surface.", "The zone's boundary is listed only where a wave doubles the cell.", "The k-points can move a metal's low modes far: in our tests a denser mesh raised one by half in one metal, and made a large imaginary one real in another.", "The spectrum is that of this magnetic state, and weak moments that the real metal lacks could hide an instability.", "The dispersion's lines are in the reciprocal axes of the conventional cell, and run from Γ up to the wave that doubles the primitive cell. A point with * is interpolated, which is least sure for the lowest branches, and can make a real mode imaginary.", "A negative frequency is an imaginary one.", "Wavevectors q are in the reciprocal axes of the conventional cell.", "The remaining notes are on the crystal's structure and ground state.", "Without a U, r²SCAN can turn an insulating oxide or halide with moments into a metal.", "r²SCAN can give a metal moments that are too large, or that the real one lacks, and can choose the wrong order."], "caution": "Some of these results are doubtful; see the notes after them.", "structure": {"cell": {"a": 5.787, "b": 5.429, "c": 10.761, "beta": 121.48}, "sites": [["Ag", "4e", 0.3223, 0.0689, 0.8053], ["In", "2a", 0, 0, 0], ["F", "4e", 0.0133, 0.1454, 0.1866], ["F", "4e", 0.2806, 0.7638, 0.6327], ["F", "4e", 0.3425, 0.1918, 0.0429]], "relaxed_in": "r²SCAN", "starting_structure": "a calculated one from the Alexandria database"}, "values": {"has_imaginary_modes": true, "most_imaginary_frequency_cm-1": -35, "most_imaginary_at": "q = (1/2, 0, 0)", "highest_frequency_cm-1": 474, "optical_frequencies_at_gamma_cm-1": [38, 43, 60, 65, 70, 82, 83, 86, 95, 96, 97, 105, 106, 122, 124, 125, 135, 139, 143, 146, 147, 158, 174, 175, 181, 191, 193, 195, 201, 202, 209, 228, 237, 243, 288, 288, 303, 305, 317, 348, 355, 358, 366, 377, 387, 424, 429, 455, 462, 473, 474], "frequencies_at_zone_boundary_cm-1": {"q = (1/2, 0, 0)": [-35, 35, 39, 50, 51, 60, 63, 66, 67, 69, 72, 84, 90, 95, 106, 112, 115, 124, 129, 139, 141, 145, 148, 152, 156, 169, 177, 184, 185, 190, 194, 195, 200, 216, 231, 239, 244, 267, 292, 295, 314, 327, 347, 351, 354, 367, 378, 388, 425, 427, 460, 462, 473, 474], "q = (1/2, 0, 1/2)": [15, 15, 39, 39, 61, 61, 64, 64, 70, 70, 82, 82, 97, 97, 101, 101, 115, 115, 136, 136, 147, 147, 152, 152, 166, 166, 181, 181, 188, 188, 192, 192, 201, 201, 236, 236, 253, 253, 293, 293, 323, 323, 352, 352, 360, 360, 382, 382, 427, 427, 460, 460, 474, 474], "q = (0, 0, 1/2)": [21, 21, 30, 30, 53, 53, 69, 69, 78, 78, 79, 79, 105, 105, 111, 111, 117, 117, 129, 129, 137, 137, 150, 150, 173, 173, 180, 180, 192, 192, 195, 195, 205, 205, 229, 229, 270, 270, 294, 294, 312, 312, 353, 353, 359, 359, 384, 384, 427, 427, 458, 458, 473, 473], "q = (0, 1/2, 1/2)": [24, 24, 35, 35, 71, 71, 73, 73, 82, 82, 84, 84, 105, 105, 109, 109, 116, 116, 128, 128, 146, 146, 148, 148, 171, 171, 171, 171, 181, 181, 203, 203, 216, 216, 249, 249, 255, 255, 298, 298, 315, 315, 347, 347, 365, 365, 384, 384, 433, 433, 456, 456, 473, 473], "q = (0, 1/2, 0)": [32, 32, 44, 44, 60, 60, 66, 66, 81, 81, 92, 92, 97, 97, 108, 108, 115, 115, 131, 131, 142, 142, 146, 146, 173, 173, 179, 179, 187, 187, 192, 192, 225, 225, 234, 234, 263, 263, 298, 298, 316, 316, 345, 345, 364, 364, 386, 386, 433, 433, 456, 456, 473, 473], "q = (1/2, 1/2, 0)": [43, 43, 45, 45, 59, 59, 67, 67, 70, 70, 76, 76, 90, 90, 108, 108, 126, 126, 135, 135, 137, 137, 149, 149, 168, 168, 189, 189, 190, 190, 204, 204, 220, 220, 227, 227, 252, 252, 299, 299, 314, 314, 348, 348, 370, 370, 384, 384, 431, 431, 456, 456, 474, 474], "q = (1/2, 1/2, 1/2)": [47, 47, 48, 48, 54, 54, 63, 63, 65, 65, 85, 85, 90, 90, 110, 110, 127, 127, 129, 129, 145, 145, 146, 146, 177, 177, 184, 184, 191, 191, 193, 193, 213, 213, 236, 236, 254, 254, 307, 307, 308, 308, 346, 346, 370, 370, 385, 385, 431, 431, 456, 456, 474, 474]}, "dispersion_cm-1": {"(ζ, 0, 0)": {"ζ = 0": [0, 0, 0, 38, 43, 60, 65, 70, 82, 83, 86, 95, 96, 97, 105, 106, 122, 124, 125, 135, 139, 143, 146, 147, 158, 174, 175, 181, 191, 193, 195, 201, 202, 209, 228, 237, 243, 288, 288, 303, 305, 317, 348, 355, 358, 366, 377, 387, 424, 429, 455, 462, 473, 474], "ζ = 1/4*": [18, 23, 31, 45, 47, 56, 66, 69, 71, 79, 81, 90, 92, 94, 104, 112, 116, 124, 131, 132, 141, 143, 151, 158, 170, 176, 180, 181, 189, 192, 192, 200, 207, 212, 222, 227, 238, 253, 302, 303, 311, 323, 351, 353, 359, 360, 379, 388, 425, 429, 458, 461, 474, 474], "ζ = 1/2": [-35, 35, 39, 50, 51, 60, 63, 66, 67, 69, 72, 84, 90, 95, 106, 112, 115, 124, 129, 139, 141, 145, 148, 152, 156, 169, 177, 184, 185, 190, 194, 195, 200, 216, 231, 239, 244, 267, 292, 295, 314, 327, 347, 351, 354, 367, 378, 388, 425, 427, 460, 462, 473, 474]}, "(0, ζ, 0)": {"ζ = 0": [0, 0, 0, 38, 43, 60, 65, 70, 82, 83, 86, 95, 96, 97, 105, 106, 122, 124, 125, 135, 139, 143, 146, 147, 158, 174, 175, 181, 191, 193, 195, 201, 202, 209, 228, 237, 243, 288, 288, 303, 305, 317, 348, 355, 358, 366, 377, 387, 424, 429, 455, 462, 473, 474], "ζ = 1/4*": [18, 22, 33, 41, 50, 62, 67, 70, 76, 86, 86, 96, 96, 97, 105, 107, 116, 121, 132, 136, 139, 142, 142, 149, 163, 177, 178, 182, 186, 188, 197, 199, 212, 215, 224, 234, 258, 277, 294, 302, 305, 322, 347, 351, 361, 362, 381, 387, 428, 432, 455, 459, 473, 474], "ζ = 1/2": [32, 32, 44, 44, 60, 60, 66, 66, 81, 81, 92, 92, 97, 97, 108, 108, 115, 115, 131, 131, 142, 142, 146, 146, 173, 173, 179, 179, 187, 187, 192, 192, 225, 225, 234, 234, 263, 263, 298, 298, 316, 316, 345, 345, 364, 364, 386, 386, 433, 433, 456, 456, 473, 473]}, "(0, 0, ζ)": {"ζ = 0": [0, 0, 0, 38, 43, 60, 65, 70, 82, 83, 86, 95, 96, 97, 105, 106, 122, 124, 125, 135, 139, 143, 146, 147, 158, 174, 175, 181, 191, 193, 195, 201, 202, 209, 228, 237, 243, 288, 288, 303, 305, 317, 348, 355, 358, 366, 377, 387, 424, 429, 455, 462, 473, 474], "ζ = 1/4*": [12, 13, 26, 36, 38, 64, 64, 74, 76, 81, 81, 83, 101, 103, 107, 108, 121, 124, 127, 131, 132, 142, 147, 153, 164, 174, 178, 183, 184, 193, 197, 202, 203, 209, 220, 239, 252, 284, 290, 299, 308, 315, 349, 355, 357, 363, 380, 387, 425, 428, 456, 461, 473, 474], "ζ = 1/2": [21, 21, 30, 30, 53, 53, 69, 69, 78, 78, 79, 79, 105, 105, 111, 111, 117, 117, 129, 129, 137, 137, 150, 150, 173, 173, 180, 180, 192, 192, 195, 195, 205, 205, 229, 229, 270, 270, 294, 294, 312, 312, 353, 353, 359, 359, 384, 384, 427, 427, 458, 458, 473, 473]}}, "density_of_states": {"bin_width_cm-1": 25, "percent_of_modes": [1, 6, 9, 9, 7, 10, 5, 10, 6, 4, 3, 2, 6, 3, 5, 4, 0, 4, 7], "percent_imaginary": 0.3}, "mean_frequency_cm-1": null, "zero_point_energy_meV_per_atom": null, "vibrational_entropy_J_per_K_mol_atoms": null, "isochoric_heat_capacity_J_per_K_mol_atoms": null}, "ground_state": {"method": "r²SCAN", "program": "our DFT code", "energy_above_hull_meV_per_atom": 59, "magnetic_order": "ferromagnetic", "kind_of_order_is_decided_in_this_method": false}, "notes_on_the_results": {"notes": ["There are imaginary modes at 1 of the 8 wavevectors that were calculated. The lowest calculated mode is 35i cm⁻¹ at q = (1/2, 0, 0). It has 60% of its kinetic energy on Ag and 40% on F. F moves furthest. So in r²SCAN the crystal would distort at 0 K, but that functional can invent such a mode in a magnetic metal. In our test it gave a stable ferromagnet (hcp Co) a mode of about 250i cm⁻¹ in two codes, where PBEsol has a real one at 266 cm⁻¹.", "The sums over the modes don't count as values, since they need every mode to be real. With every imaginary mode, which is 0.3% of all, taken as a real one of the same size, the sums over the zone give a mean frequency of 208 cm⁻¹, a zero-point energy of 38.6 meV per atom, and at 298 K an entropy of 32.3 and a heat capacity of 22.4 J/(K·mol of atoms). The lowest gap in the spectrum runs from 329 to 345 cm⁻¹.", "It's calculated as a metal, without LO–TO splitting, so if the real crystal has a gap, the top of each band of modes may be too low.", "The forces are those of its calculated ferromagnetic order at 0 K.", "The remaining notes are on the crystal's structure and ground state.", "Another structure of this formula, one from Alexandria in space group P4_2/mnm, lies 32 meV per atom below the crystal.", "The magnetic order is undecided, since the lowest states are too close to rank with confidence."]}, "run_times": {"this_property": ["Our DFT code, r²SCAN single point, 205 runs (spin-polarised): from 18 s (18 atoms, 128 k-points) to 14 min (36 atoms, 144 k-points) on 16 vCPUs, summing to 8.7 h.", "phonopy, phonon spectrum and thermal properties from given force constants (18 atoms): 2 s on 4 vCPUs (Intel Xeon).", "phonopy, phonon density of states from given force constants (18 atoms): 1 s on 4 vCPUs (Intel Xeon).", "phonopy, phonon dispersion from given force constants (18 atoms): 2 s on 4 vCPUs (Intel Xeon).", "Together these used 139 vCPU-hours."]}}